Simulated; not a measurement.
{"formula": "LaMn2Al3", "space_group": "P6/mmm", "property": "magnetocrystalline anisotropy and orbital moments", "method": {"name": "r²SCAN with spin–orbit coupling, in the projected form, by second variation, summed by tetrahedra", "program": "dft", "known_error": "On 20 ferromagnetic metals in our tests, given their measured structures and orders, it had the measured easy direction for 16 and the anisotropy constant within a factor of two for 10, but another order can reverse its sign. r²SCAN has no unique form for spins that can tilt. On 60 random magnets with small cells, in the DFT code but with smearing, older PAW data and coarser k-meshes, the spin–orbit part in its multicollinear form, which we trust less, differed from the projected form's by a median of 21%, and had the other sign for 6. In the projected form, second variation came within 10% of self-consistent runs for 56 of the 58 of those that had both."}, "notes": ["The anisotropy is for 0 K, and includes the dipolar energy. We haven't tested the orbital moments against measurements.", "The remaining notes are on the crystal's structure and ground state.", "r²SCAN can give a metal moments that are too large, or that the real one lacks, and can choose the wrong order.", "r²SCAN's large moments on Mn made several metals' volumes over 5% too large in our tests."], "caution": "Some of these results are doubtful; see the notes after them.", "structure": {"cell": {"a": 5.526, "c": 4.31}, "sites": [["La", "1a", 0, 0, 0], ["Mn", "2c", "1/3", "2/3", 0], ["Al", "3g", 0.5, 0, 0.5]], "relaxed_in": "r²SCAN", "starting_structure": "a calculated one from the Alexandria database"}, "values": {"anisotropy_constant_MJ_per_m3": -0.1, "anisotropy_energy_meV_per_magnetic_atom": -0.036, "easy_plane_at_right_angles_to": "c", "direction_is_clear_of_the_k_point_error": true, "field_that_turns_it_out_of_the_plane_T": 0.35, "spin_magnetisation_T": 0.74, "orbital_moments_μB": {"spins along c": {"La": 0.01, "Mn": 0.0}, "spins along a": {"La": -0.002, "Mn": 0.01}}}, "ground_state": {"method": "r²SCAN", "program": "dft", "energy_above_hull_meV_per_atom": 0, "magnetic_order": "ferromagnetic"}, "notes_on_the_results": {"notes": ["Spin–orbit coupling is added to the collinear state by second variation. In r²SCAN the spin moments within atomic spheres are Mn 3.64, Al −0.09 μB.", "The spins lie in the plane at right angles to c. Along c they cost 0.0362 meV per magnetic atom more, so K = −0.102 MJ/m³, to within about 0.016 from the k-points and how they are summed.", "In meV per magnetic atom, the energy along a less that along c is made of −0.0128 from spin–orbit coupling in second variation with smearing, +0.0083 from removing the smearing and −0.0317 from the dipolar fields between the atoms (without a sample's shape). Half the change in each element's spin–orbit energy is La +0.1073, Mn −0.1356, Al +0.0122. That splits what two elements cause together equally between them, and would add up to the first part if second order were exact. The shares leave out what removing the smearing adds, so they are at best a rough guide to which element causes the anisotropy.", "Orbital moments are means over a site's atoms, projected on orthogonalised (Löwdin) atomic orbitals, in second variation, and positive where parallel to the atom's spin.", "As a magnet it has no easy axis, and so no magnetic hardness.", "The elements' parts nearly cancel, so second variation may be far off a self-consistent result.", "The dipolar part is summed over the spin density of the run without spin–orbit coupling. It leaves out each atom's field on itself, taking an atom to be all the points that lie nearest to it. With touching spheres as the atoms, it would be −0.0321 meV per magnetic atom, in place of −0.0317.", "In its projected form, r²SCAN sees the spin density only along the direction that is being tested, so a tilt of the spins away from that direction has no exchange field.", "The finest k-mesh has 3,528 points. The directions' energies are summed on it by tetrahedra, which have no smearing but converge more slowly with the k-mesh. The density, the spin and orbital moments and the elements' shares have a Gaussian smearing of 0.1 eV. The PAW data and the cutoff, of 528 eV, are the defaults of the DFT code."]}, "run_times": {"this_property": ["r²SCAN single point (6 atoms, 441 k-points, spin-polarised): 14 s on 4 vCPUs (Intel Xeon).", "NumPy and SciPy, dipolar sum over the spin density: 3 s on 4 vCPUs (Intel Xeon).", "r²SCAN single point with force-theorem magnetic anisotropy, continued from the converged state (6 atoms, 441 k-points, 3,528-point k-mesh for the non-self-consistent bands, spin-polarised): 80 s on 4 vCPUs (Intel Xeon).", "Together these used 6.5 vCPU-minutes."]}}